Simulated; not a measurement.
{"formula": "Pr4NS3Cl3", "space_group": "P6_3mc", "property": "effective masses", "method": {"name": "r²SCAN without spin–orbit coupling or phonons, as the bare bands' conductivity masses, averaged over each edge's carriers at 300 K", "program": "Our DFT code and BoltzTraP2 26.3.1"}, "notes": ["A carrier's mass is the harmonic mean over directions.", "The distance to the next band is the least at one k-point, among the states within 0.1 eV of the edge.", "Real 4f levels, which are left out, can lie within the gap, and then take the place of a band edge.", "Coordinates of k are in the reciprocal axes of the conventional cell.", "The remaining notes are on the crystal's structure and ground state.", "Pr is calculated as trivalent, with its 4f electrons held in the core, so their moment and levels are left out. Its PAW file is pslibrary's, regenerated with an added f projector that was set by agreement with VASP.", "The gap in r²SCAN is usually too narrow, but the 4f levels that are left out, above all Pr's and Tb's, can really lie inside a wide gap, and make the real one narrower still."], "caution": "Some of these results are doubtful; see the notes after them.", "values": {"electron_mass_mₑ": 3.4, "electron_masses_by_direction_mₑ": {"in the ab plane": 4.2, "along c": 2.4}, "electron_density_of_states_mass_mₑ": 7.0, "effective_density_of_conduction_states_at_300_K_per_cm3": 4.6e+20, "conduction_bottom_at": "near k = (0.09, 0.01, 0)", "distance_to_the_next_conduction_band_eV": 0.0, "hole_mass_mₑ": 1.7, "hole_masses_by_direction_mₑ": {"in the ab plane": 3.5, "along c": 0.81}, "hole_density_of_states_mass_mₑ": 4.8, "effective_density_of_valence_states_at_300_K_per_cm3": 2.6e+20, "valence_top_at": "near k = (0.09, 0.01, 0)", "distance_to_the_next_valence_band_eV": 0.0}, "structure": {"cell": {"a": 9.407, "c": 6.938}, "sites": [["Pr", "2b", "1/3", "2/3", 0], ["Pr", "6c", 0.2014, 0.7986, 0.4639], ["N", "2b", "1/3", "2/3", 0.3438], ["S", "6c", 0.4682, 0.5318, 0.743], ["Cl", "6c", 0.1312, 0.8688, 0.0729]], "relaxed_in": "r²SCAN", "starting_structure": "a measured one from the Crystallography Open Database"}, "ground_state": {"method": "r²SCAN", "program": "our DFT code", "energy_above_hull_meV_per_atom": 0, "magnetic_order_without_4f_moments": "none"}, "notes_on_the_results": {"notes": ["Two bands meet at the conduction bottom."], "on_the_method": {"known_error": "We have no test on bands as narrow as its electrons', whose masses depend strongly on the functional, and whose real carriers often hop as small polarons."}}, "run_times": {"this_property": ["Our DFT code, r²SCAN single point with band energies, 6 runs (22 atoms, 36 k-points): from 12 s (bands at 20 k-points) to 83 s (bands at 320 k-points) on 16 vCPUs (AMD EPYC), summing to 5.1 min.", "Our DFT code, r²SCAN single point with band energies (22 atoms, 36 k-points, bands at 1 k-point): 29 s on 4 vCPUs (AMD EPYC).", "BoltzTraP2, band interpolation and Boltzmann transport (22 atoms, 15 bands, 444 irreducible k-points): 17 s on 4 vCPUs (Intel Xeon).", "Together these used 85 vCPU-minutes."]}}